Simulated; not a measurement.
{"formula": "Ba3Mg2Au4In2", "space_group": "P-3m1", "property": "relaxed structure and formation energy", "method": {"name": "r²SCAN", "program": "dft", "known_error": "On alloys and other crystals with few anions or none in our tests, it missed measured formation enthalpies by 0.05 eV per atom and volumes by 1.5% on average. Its competing phases and elements may have used any of our builds. Put on one zero, their energies agreed within 0.13 meV per atom in nine of ten, but about one magnetic run in fifty ended in another state."}, "notes": ["A learned potential took the relaxation's first steps, and DFT finished it. No distortion of lower symmetry was looked for, except any that an order of spins or orbitals brings, so the crystal may be unstable against one.", "The values with spin–orbit coupling rest on a further run, with no atom moved. All the others leave it out.", "The hull is built from a list of measured and predicted phases of these elements, in the same method. Most of those were relaxed by a learned potential and then loosely by DFT, which in a few left the potential's cell as it was.", "In our tests the cohesive energies of 22 transition metals missed by 0.4 eV per atom on average, and a compound carries its elements' errors in proportion.", "The states at the Fermi level are averaged over about 0.1 eV.", "A label such as Ba1 counts that element's sites, in the structure's order.", "The formation energy is relative to bcc Ba, hcp Mg, fcc Au and tetragonal In.", "Our list of phases has no other structure of this formula, so none was compared."], "values": {"formation_energy_eV_per_atom": -0.605, "energy_above_hull_meV_per_atom": 103, "cohesive_energy_eV_per_atom": 3.15, "band_gap_eV": 0.0, "states_at_fermi_level_per_eV_per_atom": 0.61, "unenhanced_sommerfeld_coefficient_mJ_per_K2_per_mol_of_atoms": 1.44, "density_g_per_cm3": 7.41, "volume_Å3_per_atom": 30.11, "magnetic_order": "none", "formation_energy_with_spin_orbit_eV_per_atom": -0.612, "band_gap_with_spin_orbit_eV": 0.0, "states_at_fermi_level_with_spin_orbit_per_eV_per_atom": 0.58, "dimensions_of_bonding": 3, "is_polar": false, "nearest_neighbours_Å": {"Mg–Au": 2.66, "Au–In": 2.76, "Ba–Au": 3.38}, "neighbours": {"Ba1": "6 Au at 3.62 Å and 6 In at 3.64 Å", "Ba2": "6 Au (3 at 3.38 and 3 at 3.64 Å), 3 In at 3.61 Å and 3 Mg at 3.86 Å", "Mg": "4 Au (1 at 2.66 and 3 at 2.86 Å), 3 Mg at 3.36 Å and 3 Ba at 3.86 Å", "Au1": "3 In at 2.76 Å and 6 Ba (3 at 3.62 and 3 at 3.64 Å)", "Au2": "4 Mg (1 at 2.66 and 3 at 2.86 Å) and 3 Ba at 3.38 Å", "In": "3 Au at 2.76 Å and 6 Ba (3 at 3.61 and 3 at 3.64 Å)"}, "lowest_mixture_of_other_formulas": [{"formula": "BaMgAu2", "space_group": "Pnma", "share_of_atoms": 0.727, "formation_energy_eV_per_atom": -0.728, "structure_is_by_analogy": true}, {"formula": "BaIn2", "space_group": "Imma", "share_of_atoms": 0.273, "formation_energy_eV_per_atom": -0.655, "structure_is_from": "the Materials Project"}], "energy_above_that_mixture_meV_per_atom": 103}, "structure": {"cell": {"a": 4.786, "c": 16.701}, "sites": [["Ba", "1a", 0, 0, 0], ["Ba", "2c", 0, 0, 0.2815], ["Mg", "2d", "1/3", "2/3", 0.4427], ["Au", "2d", "1/3", "2/3", 0.1399], ["Au", "2d", "1/3", "2/3", 0.602], ["In", "2d", "1/3", "2/3", 0.8581]], "relaxed_in": "r²SCAN", "before_relaxation": {"source": "a calculated one from the Alexandria database", "space_group": "P-3m1", "cell": {"a": 4.836, "c": 16.759}, "sites": [["Ba", "1a", 0, 0, 0], ["Ba", "2c", 0, 0, 0.2813], ["Mg", "2d", "1/3", "2/3", 0.4418], ["Au", "2d", "1/3", "2/3", 0.1394], ["Au", "2d", "1/3", "2/3", 0.6026], ["In", "2d", "1/3", "2/3", 0.8592]]}}, "notes_on_the_results": {"notes": ["No lower state came from starting with parallel spins."]}, "run_times": {"relaxation_and_ground_state": ["The learned potential PET-MAD, first guess at the structure, which DFT may not use (11 atoms): 13 s on 4 vCPUs (AMD EPYC).", "r²SCAN single point, 5 runs (11 atoms): from 12 s (144 k-points, light settings) to 39 s (144 k-points, spin-polarised, light settings) on 4 vCPUs (Intel Xeon), summing to 2.1 min.", "r²SCAN relaxation (11 atoms, 144 k-points, 5 steps): 9 s on 16 vCPUs (AMD EPYC).", "r²SCAN single point with band energies (11 atoms, 192 k-points, bands at 95 k-points): 17 s on 16 vCPUs (AMD EPYC).", "r²SCAN single point with density of states (11 atoms, 72 k-points, 576-point k-mesh for the density of states): 12 s on 16 vCPUs (AMD EPYC).", "r²SCAN+SOC single point with density of states (11 atoms, 72 k-points, 576-point k-mesh for the density of states): 31 s on 16 vCPUs (AMD EPYC).", "Together these used 28 vCPU-minutes."]}}